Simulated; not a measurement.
{"material": "amorphous SiO₂/largely crystalline HfO₂ with an oxide layer of 75% Ta and 25% P", "family": "dipole layers between amorphous silica and largely crystalline hafnia", "design": {"dopant": "Ta", "codopant": "P", "share": 25}, "added_cations_1e14_per_cm2": {"P": 1.81, "Ta": 5.44}, "method": "Learned potentials made this structure. NEP89 quenched the two films, and PET-MAD relaxed them, and then, with every mass set to 25 u, melted the middle of the stack at 5000 K, held it at 3200 K for 4.5 ps, cooled it to 1400 K in 9 ps and then to 100 K, and relaxed it. r²SCAN at 500 eV (PAW, Γ point, dipole correction) then relaxed it for up to 12 steps, towards 0.12 eV/Å. Atoms tagged 0 stayed where the potentials put them, and those tagged 2 moved as one body. The undoped stacks' and crystalline oxides' values were calculated beforehand in the DFT code, with the same PAW files. A threshold shift is the vacuum step of a blank, which is the same stack with a layer of HfO₂, less this stack's. In trials with P alone, no chain of bonds joined the silica to the hafnia in 3 of 16 cells. The shift of such a cell is that of two separate faces with the oxide between them, and not of a bonded gate stack.", "check_against_measurements": "This method missed its check: for six elements, differences between mean shifts were 0.32 V off, where 0.25 was allowed and predicting no change gives 0.44. That supports a large change's direction, and not its size. The other quantities are unchecked.", "limits": "There is no silicon channel, gate metal or fixed charge, and the layer was put at the interface by hand. The potentials have no explicit long-range electrostatics. PET-MAD's energies favour large dipoles more than r²SCAN's do, so it probably exaggerates differences between layers. The slab's free faces can set its gap. The melt's height is fixed by an assumed volume for each oxide, which the added thickness mostly repeats.", "note": "This is one small glass. Its step scatters from glass to glass by 0.6 to 1.2 V, depending on the layer, so only the mean of many is a prediction. A state's shares are as the DFT code divides it among the atoms, and another division would give other shares.", "zero_of_the_shifts": "The blank only adds HfO₂ to HfO₂, which should shift nothing, yet its vacuum step lies 0.26 ± 0.05 V from that of the stack with no layer, for an unknown cause. So the zero of these shifts is unsure by about that much, and those from the blank were mostly more negative than the measured ones. This layer's mean shift is negative from the blank and positive from the stack with no layer, so the calculation doesn't show which way it moves a threshold.", "threshold_shift_of_all_cells_V": {"mean": -0.209, "standard_error": 0.077, "cells": 125, "mean_from_the_stack_with_no_layer": 0.042}, "r2SCAN": {"vacuum_step_hafnia_less_silica_eV": -2.922, "slab_gap_eV": 2.345, "highest_filled_state_shares": {"O": 0.96, "Si": 0.04, "Hf": 0.0, "P": 0.0, "Ta": 0.0}, "lowest_empty_state_shares": {"O": 0.35, "Si": 0.0, "Hf": 0.11, "P": 0.01, "Ta": 0.52}, "threshold_shift_V": 1.245, "largest_force_left_eV_per_angstrom": 0.093, "dopants": {"P": {"effective_coordination_number": 3.98, "oxygen_bond_angstrom": 1.533, "share_of_its_oxygens_on_Si": 0.12, "share_of_its_oxygens_on_Hf": 0.38}, "Ta": {"effective_coordination_number": 5.13, "oxygen_bond_angstrom": 1.934, "share_of_its_oxygens_on_Si": 0.14, "share_of_its_oxygens_on_Hf": 0.66}}, "Si_O_Si_bridges": 45, "oxygens_on_one_Si": 7, "O_O_bonds": 0}, "structure_from_the_learned_potentials": {"cell_angstrom": [10.5, 10.5, 30.0], "elements": "O O O O Si O O Si Si Si O O Si O O O O Si Si O O O O O Si Si O Si O O O O O Si Si Si O Si Si Si Si O O O O O O Si O O O O O O O O O O Si Si Si O O Si O O Si O O O Si O O O Hf O O Hf O O O Hf O O Hf O Hf Hf O O O O Hf Hf Hf O O O Hf Hf O O O O O O O Hf Hf Hf Hf O O Hf Hf O O O O Hf O O Hf Hf O Hf O Hf O O O Hf O O O O O O Hf O O O O O P Ta O O O Ta O O Ta O O Ta O O O O O O Ta O O O O P Ta O O O", "tags": "0100101111100111011011101001101010000000011100100110101000010000011011102121121212222122211211122112222222111111122211111211211212121212222212111111111111111111111111111111", "positions_angstrom": [[6.782, 2.084, 7.503], [8.06, 8.39, 11.035], [2.41, 1.189, 8.3], [6.141, 0.869, 5.263], [1.945, 7.938, 10.494], [6.708, 7.78, 6.531], [5.314, 10.337, 17.147], [0.188, 1.253, 11.425], [10.266, 5.645, 9.76], [6.257, 10.454, 13.646], [1.115, 4.536, 13.237], [4.824, 8.987, 5.384], [7.979, 6.825, 6.949], [2.834, 5.246, 15.053], [4.83, 5.263, 10.393], [0.727, 6.877, 10.239], [10.348, 5.186, 8.185], [2.809, 1.927, 9.724], [7.933, 7.33, 9.777], [9.706, 1.882, 7.905], [1.442, 1.882, 10.612], [6.698, 9.002, 13.042], [8.736, 5.974, 10.181], [5.014, 4.557, 7.7], [5.265, 0.572, 10.998], [10.426, 5.354, 6.569], [1.465, 5.712, 6.117], [10.397, 4.03, 12.315], [1.978, 9.176, 9.45], [2.702, 5.34, 8.395], [0.11, 4.428, 10.774], [10.083, 3.88, 6.013], [10.133, 2.454, 12.376], [9.359, 0.531, 8.74], [7.016, 2.098, 5.89], [4.957, 0.007, 5.991], [5.346, 5.989, 5.441], [6.513, 0.741, 8.36], [1.21, 9.049, 8.023], [5.143, 7.518, 6.051], [9.977, 2.309, 6.359], [6.332, 7.371, 9.848], [0.438, 0.07, 12.514], [1.804, 8.502, 11.973], [9.336, 6.486, 6.074], [7.905, 10.429, 8.378], [3.765, 1.014, 10.681], [2.366, 6.455, 7.268], [0.948, 1.643, 6.024], [1.311, 7.085, 14.001], [6.187, 1.238, 9.85], [7.331, 5.355, 7.139], [9.433, 8.442, 13.651], [8.602, 1.874, 5.55], [3.534, 3.335, 9.46], [1.222, 7.476, 7.813], [6.362, 3.542, 5.49], [3.753, 7.246, 6.914], [2.174, 0.802, 6.704], [4.279, 6.386, 11.429], [5.979, 4.816, 6.419], [10.334, 9.829, 8.298], [5.356, 10.391, 7.589], [4.13, 4.898, 9.016], [1.809, 9.721, 6.676], [3.399, 7.269, 10.393], [2.128, 5.734, 13.684], [3.577, 0.885, 5.883], [9.565, 0.83, 10.319], [5.492, 7.107, 12.182], [6.396, 8.287, 11.418], [8.545, 7.534, 8.269], [7.601, 5.645, 22.911], [9.415, 4.372, 21.209], [2.349, 6.764, 23.207], [2.329, 6.973, 20.897], [2.628, 0.006, 17.565], [9.351, 1.512, 23.208], [1.109, 1.912, 18.946], [7.599, 8.171, 22.718], [7.656, 6.723, 19.146], [4.099, 4.18, 24.307], [4.091, 2.924, 22.724], [5.85, 8.136, 24.67], [2.349, 1.515, 23.209], [2.145, 9.436, 20.526], [5.851, 6.762, 23.202], [4.099, 9.429, 24.305], [2.352, 5.33, 24.737], [9.481, 1.761, 21.091], [0.462, 9.27, 18.396], [0.596, 8.17, 22.721], [7.609, 8.223, 20.542], [2.606, 0.567, 19.437], [4.025, 3.18, 20.638], [5.853, 5.328, 24.731], [0.598, 2.921, 22.726], [7.717, 1.252, 19.196], [3.06, 3.933, 16.406], [5.851, 1.513, 23.207], [9.35, 2.885, 24.679], [2.347, 8.137, 24.677], [5.85, 0.077, 24.734], [2.351, 0.079, 24.735], [4.099, 0.398, 22.915], [7.599, 2.921, 22.723], [5.825, 7.423, 21.103], [7.956, 8.649, 15.008], [7.764, 2.721, 20.618], [0.583, 3.029, 20.613], [3.987, 8.241, 20.608], [2.04, 7.282, 17.567], [8.671, 9.134, 16.78], [0.6, 9.426, 24.306], [7.6, 9.425, 24.304], [9.351, 0.075, 24.735], [0.296, 6.423, 19.269], [4.527, 10.056, 19.823], [6.943, 9.514, 19.132], [9.061, 10.235, 18.309], [9.265, 6.98, 21.098], [7.6, 0.396, 22.917], [2.419, 5.837, 18.942], [5.786, 5.55, 18.877], [9.349, 8.134, 24.673], [0.501, 8.212, 20.378], [4.001, 4.682, 18.13], [7.602, 4.179, 24.304], [5.901, 1.854, 20.946], [9.349, 5.328, 24.733], [9.688, 1.346, 17.264], [0.6, 4.177, 24.31], [2.355, 1.782, 21.133], [5.849, 2.888, 24.675], [3.635, 8.723, 16.087], [0.6, 0.394, 22.916], [0.602, 5.643, 22.917], [2.349, 2.888, 24.68], [9.352, 6.762, 23.204], [4.091, 8.173, 22.721], [6.056, 8.344, 15.822], [4.099, 5.647, 22.916], [5.264, 4.654, 20.536], [9.319, 9.383, 20.266], [4.979, 9.403, 15.938], [0.296, 2.856, 17.298], [9.07, 4.646, 13.132], [9.802, 4.104, 16.065], [10.008, 3.839, 18.922], [5.865, 0.682, 18.817], [5.395, 9.482, 10.913], [5.812, 1.001, 12.498], [8.521, 4.728, 14.901], [1.552, 4.484, 17.665], [4.813, 3.132, 15.78], [0.68, 8.897, 13.455], [6.385, 2.23, 17.453], [4.184, 1.893, 19.046], [4.276, 6.994, 19.07], [3.267, 5.81, 12.546], [1.062, 9.491, 15.248], [1.721, 2.45, 16.166], [1.808, 8.993, 16.897], [7.464, 0.124, 14.693], [7.517, 4.3, 19.413], [8.117, 6.46, 15.202], [6.366, 4.73, 17.058], [6.168, 3.329, 16.438], [9.14, 5.451, 19.708], [2.274, 4.255, 20.384], [4.903, 10.275, 14.645], [7.204, 3.356, 15.254]]}, "structure_after_r2SCAN": {"cell_angstrom": [10.5, 10.5, 30.0], "elements": "O O O O Si O O Si Si Si O O Si O O O O Si Si O O O O O Si Si O Si O O O O O Si Si Si O Si Si Si Si O O O O O O Si O O O O O O O O O O Si Si Si O O Si O O Si O O O Si O O O Hf O O Hf O O O Hf O O Hf O Hf Hf O O O O Hf Hf Hf O O O Hf Hf O O O O O O O Hf Hf Hf Hf O O Hf Hf O O O O Hf O O Hf Hf O Hf O Hf O O O Hf O O O O O O Hf O O O O O P Ta O O O Ta O O Ta O O Ta O O O O O O Ta O O O O P Ta O O O", "tags": "0100101111100111011011101001101010000000011100100110101000010000011011102121121212222122211211122112222222111111122211111211211212121212222212111111111111111111111111111111", "positions_angstrom": [[6.782, 2.084, 7.503], [8.068, 8.433, 11.018], [2.41, 1.189, 8.3], [6.141, 0.869, 5.263], [1.996, 7.978, 10.468], [6.708, 7.78, 6.531], [5.259, 10.575, 17.018], [0.166, 1.318, 11.381], [10.306, 5.684, 9.747], [6.265, 10.566, 13.568], [1.188, 4.53, 13.237], [4.824, 8.987, 5.384], [7.979, 6.825, 6.949], [2.893, 5.427, 15.012], [4.84, 5.278, 10.391], [0.764, 6.923, 10.243], [10.348, 5.186, 8.185], [2.796, 1.944, 9.704], [7.956, 7.346, 9.778], [9.706, 1.882, 7.905], [1.423, 1.935, 10.584], [6.698, 9.086, 13.02], [8.787, 6.016, 10.211], [5.014, 4.557, 7.7], [5.24, 0.612, 10.956], [10.426, 5.354, 6.569], [1.465, 5.712, 6.117], [10.461, 4.082, 12.287], [2.0, 9.208, 9.428], [2.702, 5.34, 8.395], [0.202, 4.478, 10.756], [10.083, 3.88, 6.013], [10.134, 2.515, 12.356], [9.359, 0.531, 8.74], [7.016, 2.098, 5.89], [4.957, 0.007, 5.991], [5.346, 5.989, 5.441], [6.513, 0.741, 8.36], [1.21, 9.049, 8.023], [5.143, 7.518, 6.051], [9.977, 2.309, 6.359], [6.353, 7.385, 9.848], [0.422, 0.108, 12.435], [1.894, 8.563, 11.95], [9.336, 6.486, 6.074], [7.905, 10.429, 8.378], [3.731, 1.022, 10.672], [2.366, 6.455, 7.268], [0.948, 1.643, 6.024], [1.24, 7.112, 13.92], [6.167, 1.277, 9.827], [7.331, 5.355, 7.139], [9.425, 8.508, 13.585], [8.602, 1.874, 5.55], [3.536, 3.346, 9.472], [1.222, 7.476, 7.813], [6.362, 3.542, 5.49], [3.753, 7.246, 6.914], [2.174, 0.802, 6.704], [4.311, 6.438, 11.39], [5.979, 4.816, 6.419], [10.334, 9.829, 8.298], [5.356, 10.391, 7.589], [4.13, 4.898, 9.016], [1.809, 9.721, 6.676], [3.454, 7.323, 10.34], [2.134, 5.803, 13.628], [3.577, 0.885, 5.883], [9.529, 0.867, 10.316], [5.514, 7.156, 12.17], [6.408, 8.329, 11.374], [8.545, 7.534, 8.269], [7.559, 5.972, 22.733], [9.334, 4.662, 21.053], [2.307, 7.092, 23.029], [2.29, 7.254, 20.738], [2.601, 0.292, 17.393], [9.309, 1.84, 23.031], [1.082, 2.179, 18.792], [7.557, 8.499, 22.541], [7.598, 6.975, 18.99], [4.057, 4.508, 24.129], [4.049, 3.251, 22.546], [5.808, 8.464, 24.492], [2.307, 1.843, 23.031], [2.121, 9.699, 20.359], [5.809, 7.09, 23.024], [4.057, 9.757, 24.127], [2.31, 5.658, 24.559], [9.439, 2.065, 20.925], [0.446, 9.569, 18.272], [0.554, 8.498, 22.543], [7.562, 8.49, 20.358], [2.569, 0.83, 19.271], [4.005, 3.476, 20.434], [5.811, 5.656, 24.553], [0.556, 3.249, 22.548], [7.673, 1.496, 19.08], [3.036, 4.074, 16.32], [5.808, 1.84, 23.029], [9.308, 3.213, 24.501], [2.305, 8.465, 24.499], [5.808, 0.404, 24.556], [2.309, 0.406, 24.557], [4.057, 0.726, 22.737], [7.557, 3.248, 22.545], [5.786, 7.716, 20.951], [7.947, 8.771, 14.901], [7.718, 3.01, 20.433], [0.555, 3.309, 20.441], [3.954, 8.495, 20.423], [2.0, 7.568, 17.525], [8.715, 9.288, 16.66], [0.557, 9.754, 24.128], [7.558, 9.753, 24.126], [9.308, 0.403, 24.558], [0.265, 6.663, 19.132], [4.496, 10.306, 19.661], [6.919, 9.757, 18.933], [9.025, 10.469, 18.138], [9.214, 7.263, 20.921], [7.558, 0.724, 22.739], [2.388, 6.068, 18.804], [5.77, 5.753, 18.682], [9.307, 8.462, 24.495], [0.471, 8.493, 20.178], [3.968, 4.809, 18.094], [7.559, 4.506, 24.126], [5.853, 2.138, 20.793], [9.307, 5.656, 24.555], [9.636, 1.593, 17.123], [0.558, 4.505, 24.132], [2.334, 2.065, 20.958], [5.807, 3.216, 24.497], [3.628, 8.891, 16.035], [0.558, 0.722, 22.738], [0.56, 5.97, 22.739], [2.306, 3.215, 24.503], [9.31, 7.089, 23.026], [4.049, 8.5, 22.543], [6.059, 8.518, 15.824], [4.057, 5.974, 22.738], [5.329, 4.893, 20.396], [9.276, 9.645, 20.102], [4.974, 9.567, 15.859], [0.225, 3.108, 17.146], [9.146, 4.787, 13.04], [9.692, 4.346, 15.986], [9.98, 4.092, 18.787], [5.835, 0.932, 18.651], [5.4, 9.523, 10.894], [5.806, 1.093, 12.427], [8.446, 4.899, 14.746], [1.526, 4.724, 17.524], [4.747, 3.223, 15.642], [0.678, 8.945, 13.355], [6.394, 2.419, 17.284], [4.153, 2.144, 18.87], [4.265, 7.191, 18.926], [3.262, 5.898, 12.492], [1.076, 9.642, 15.105], [1.642, 2.679, 16.014], [1.807, 9.246, 16.768], [7.457, 0.264, 14.622], [7.511, 4.539, 19.156], [7.994, 6.61, 15.063], [6.267, 4.899, 16.844], [6.115, 3.484, 16.238], [9.101, 5.722, 19.544], [2.236, 4.541, 20.28], [4.896, 10.387, 14.545], [7.129, 3.5, 15.05]]}, "run_times": ["melt and quench of 2 cells with the learned potential PET-MAD, 64 runs (172 atoms): 3,131 to 8,071 s each on 4 vCPUs (AMD EPYC).", "r²SCAN relaxation, 128 runs (172 atoms): 114 to 1,486 s each on 16 vCPUs (AMD EPYC, Intel Xeon).", "HSE06 single point, 4 runs (172 atoms): 612 to 1,026 s each on 16 vCPUs (AMD EPYC, Intel Xeon)."]}